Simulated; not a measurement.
{"formula": "Ti2IrPd2PtAl2", "space_group": "P-4m2", "property": "plasma frequency and Fermi velocity", "method": {"name": "r²SCAN", "program": "The DFT code and BoltzTraP2 26.3.1", "known_error": "In our tests on 28 metals, its plasma frequencies missed the measured ones by 13% in the median and were mostly too high, most of all in the magnets Fe and FeSn, at 1.7 and 2.6 times the measured."}, "notes": ["BoltzTraP2 interpolated the bands from 168 irreducible k-points. The sums over the Fermi surface are at 300 K, without spin–orbit coupling. The plasma frequency is Drude's, unscreened. All electrons are taken to have one mean free path λ, which isn't calculated. Correlations that make electrons heavier are left out."], "structure": {"cell": {"a": 4.405, "c": 6.107}, "sites": [["Ti", "2g", 0, 0.5, 0.2455], ["Ir", "1a", 0, 0, 0], ["Pd", "1b", 0.5, 0.5, 0], ["Pd", "1d", 0, 0, 0.5], ["Pt", "1c", 0.5, 0.5, 0.5], ["Al", "2g", 0, 0.5, 0.7503]], "relaxed_in": "r²SCAN", "starting_structure": "a calculated one from the Open Quantum Materials Database"}, "values": {"plasma_frequency_eV": 3.78, "rms_fermi_velocity_1e5_m_per_s": 3.32, "resistivity_times_mean_free_path_1e-16_ohm_m2": 11.9, "lowest_plasma_frequency_eV": 3.48, "highest_plasma_frequency_eV": 3.91, "resistivity_times_mean_free_path_along_best_axis_1e-16_ohm_m2": 11.4, "resistivity_times_mean_free_path_along_worst_axis_1e-16_ohm_m2": 13.2}, "ground_state": {"method": "r²SCAN", "program": "dft", "energy_above_hull_meV_per_atom": 38, "magnetic_order": "none"}, "notes_on_the_results": {"notes": ["The plasma frequency is 3.91 eV in the ab plane and 3.48 along c, with a root mean square of 3.78. On their own k-mesh, these sums have 0.73 states per eV and atom at the Fermi level.", "The resistivity times λ is 11.4 × 10⁻¹⁶ Ω m² in the ab plane and 13.2 along c, with a harmonic mean of 11.9."]}, "run_times": {"this_property": ["r²SCAN single point with band energies, 2 runs (8 atoms, 392 k-points): 15 s (bands at 168 k-points) and 20 s (bands at 75 k-points) on 4 vCPUs (AMD EPYC).", "r²SCAN single point with band energies (8 atoms, 392 k-points, bands at 320 k-points): 16 s on 16 vCPUs (AMD EPYC).", "BoltzTraP2, band interpolation and Boltzmann transport, 2 runs (8 atoms, 7 bands): 4 s (75 irreducible k-points) and 4 s (168 irreducible k-points) on 4 vCPUs (AMD EPYC).", "Together these used 7.1 vCPU-minutes."]}}